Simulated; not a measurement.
{"formula": "Cs2BaTa6O3Br15", "space_group": "P-31c", "property": "magnetic moments under pressure", "method": {"name": "r²SCAN+rVV10, from cells of slightly less and more volume with the shape and atoms relaxed, at 0 K", "program": "dft", "known_error": "In our tests of r²SCAN on three strongly magnetic metals, the net moment's fall with pressure was within 12% of the measured one in two of them, but three times too small in YFe₂, and in 29 crystals whose d ln m/d ln V was 1 or more, another meta-GGA found no magnetic order in half, and typically differed by a factor of two in the rest."}, "notes": ["The remaining notes are on the crystal's structure and ground state.", "The ground state's band edges weren't searched for again with spin–orbit coupling, so its gap with that may be too wide. The ground state's two gaps alone don't show whether spin–orbit coupling has inverted the bands.", "Without a U, r²SCAN+rVV10 can turn an insulating oxide or halide with moments into a metal.", "r²SCAN+rVV10 can give a metal moments that are too large, or that the real one lacks, and can choose the wrong order."], "caution": "Some of these results are doubtful; see the notes after them.", "values": {"log_moment_slope_with_log_volume": null, "hydrostatic_bulk_modulus_GPa": 24.3}, "structure": {"cell": {"a": 9.727, "c": 17.886}, "sites": [["Cs", "4f", "1/3", "2/3", 0.5454], ["Ba", "2c", "1/3", "2/3", 0.25], ["Ta", "12i", 0.0147, 0.1846, 0.1838], ["O", "6h", 0.1713, 0.8287, 0.25], ["Br", "6h", 0.7893, 0.2107, 0.25], ["Br", "12i", 0.0159, 0.2217, 0.9155], ["Br", "12i", 0.061, 0.4511, 0.111]], "relaxed_in": "r²SCAN+rVV10", "starting_structure": "a calculated one from the Materials Cloud three-dimensional crystals database, as copied in the data set Massive Atomic Diversity"}, "ground_state": {"method": "r²SCAN+rVV10", "program": "dft", "energy_above_hull_meV_per_atom": 2, "magnetic_order": "ferromagnetic", "kind_of_order_is_decided_in_this_method": false}, "notes_on_the_results": {"notes": ["With 2% less and more volume (steps of 0.02 in ln V), and the shape and atoms relaxed, in the same magnetic order, the pressure changes by +0.53 and −0.44 GPa, which is a bulk modulus of 24.3 GPa. Each 1% of volume changes a by 0.24% and c by 0.52%.", "The moments are too weak for a slope, at 0.042 μB per atom. From the squeezed cell to the stretched one, the integral of the spin density's size is 0.042, 0.042 and 0.042 μB per atom.", "Its elastic constants didn't settle whether the structure is mechanically stable, and these results are for it with its symmetry kept.", "Spin–orbit coupling may invert the bands, and these values, which leave it out, could then be far off.", "The remaining notes are on the crystal's structure and ground state.", "The magnetic order is undecided, since a rougher run with opposed spins, which are slight within the atomic spheres, ended near or below parallel spins and wasn't followed up.", "The ground state's Fermi level lies less than 0.1 eV above a gap of about 0.4 eV, with 2 electrons between them for every 54 atoms, and less than 0.1 eV below a gap of about 1.4 eV, with 2 holes between them for every 54 atoms."]}, "run_times": {"this_property": ["r²SCAN+rVV10 relaxation in a fixed cell, 5 runs (54 atoms, 75 k-points, spin-polarised): from 78 s (2 steps) to 4.5 min (5 steps) on 16 vCPUs, summing to 13 min."]}}